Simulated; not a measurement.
{"formula": "Zn2MnTe3", "space_group": "Cc", "property": "dielectric response", "method": {"name": "r²SCAN+rVV10 finite displacements for the vibrations and the Born charges, by forces and Berry phases, and PBEsol+U (U = 3.9 eV on Mn) perturbation theory for the electronic permittivity, at 0 K, in its magnetic order and averaged over that order's domains", "program": "dft", "known_error": "In our tests on magnetic insulators, nearly all with a U, PBEsol's electronic permittivity on its own structures was typically 17% above the measured one (17 crystals, whose mean errors ran from 5 to 40%), and in CrN, where it stood in as it does here, both permittivities were about 35% above those of one measured film."}, "notes": ["The indices and the reflectance, at normal incidence, hold well below the gap and above the vibrations, and the polarisability is by Clausius and Mossotti's relation. A single permittivity is a mean over directions, and the single index and the reflectance follow from the mean electronic permittivity. The principal indices are listed lowest first, and the birefringence is their spread.", "Tensors have x along a and y in the plane of a and b, and a Born tensor is that of the atom at its site's listed position, with a row for each direction of the field. An element's sites are numbered in the structure's order.", "The listed frequencies are harmonic, at Γ and transverse, with each degenerate set given once. Stability away from Γ wasn't calculated.", "The static permittivity is for a cell that keeps its shape, so it leaves out any part from a piezoelectric strain.", "The values leave out spin–orbit coupling.", "The remaining notes are on the crystal's structure and ground state.", "Without a U, the gap in r²SCAN+rVV10 of a compound with moments on an open d shell can be several times too narrow.", "With spin–orbit coupling a gap in r²SCAN+rVV10 is usually too narrow, so it needn't be nearer the real one than the gap without.", "r²SCAN+rVV10 can choose the wrong magnetic order, or give one to a crystal that really has none."], "caution": "Some of these results are doubtful; see the notes after them.", "values": {"static_permittivity": 10.6, "electronic_permittivity": 8.2, "ionic_permittivity": 2.37, "refractive_index": 2.86, "principal_refractive_indices": [2.859, 2.863, 2.871], "birefringence": 0.012, "reflectance_below_the_gap": 0.233, "electronic_polarisability_Å3_per_formula_unit": 29.4, "static_permittivity_tensor": [[10.5, 0, 0], [0, 10.6, 0], [0, 0, 10.6]], "electronic_permittivity_tensor": [[8.17, 0, 0], [0, 8.2, 0], [0, 0, 8.24]], "born_charges_e": [{"site": "Zn1", "mean": 2.03, "tensor": [[2.04, 0.03, -0.03], [-0.03, 2.02, -0.01], [-0.02, -0.01, 2.03]]}, {"site": "Zn2", "mean": 2.04, "tensor": [[2.03, 0.01, 0.03], [-0.05, 2.04, 0], [0.02, 0.02, 2.04]]}, {"site": "Mn", "mean": 1.75, "tensor": [[1.73, 0.01, 0.03], [0, 1.77, -0.07], [0.02, 0.02, 1.74]]}, {"site": "Te1", "mean": -1.94, "tensor": [[-1.99, -0.01, -0.02], [0, -1.89, 0.01], [0.01, 0.01, -1.92]]}, {"site": "Te2", "mean": -1.94, "tensor": [[-1.92, 0.03, -0.02], [0.04, -1.98, -0.04], [-0.04, -0.03, -1.91]]}, {"site": "Te3", "mean": -1.94, "tensor": [[-1.88, 0.05, 0.01], [0.06, -1.95, -0.03], [-0.01, -0.01, -1.97]]}], "infrared_active_frequencies_cm-1": [39, 40, 50, 52, 57, 59, 71, 72, 75, 76, 122, 122, 127, 128, 129, 166, 168, 168, 169, 173, 173, 174, 175, 177, 178, 180, 180, 196, 197, 197, 198, 198, 199], "permittivity_that_each_adds": [0.0, 0.0, 0.0, 0.01, 0.0, 0.02, 0.01, 0.02, 0.0, 0.01, 0.0, 0.0, 0.0, 0.0, 0.0, 0.07, 0.01, 0.02, 0.07, 0.25, 0.07, 0.01, 0.22, 0.51, 0.17, 0.0, 0.22, 0.15, 0.15, 0.0, 0.2, 0.14, 0.01], "other_optical_frequencies_cm-1": [], "highest_polar_longitudinal_frequency_cm-1": 212}, "structure": {"cell": {"a": 7.538, "b": 13.063, "c": 7.5, "beta": 109.34}, "sites": [["Zn", "4a", 0, 0.0835, 0], ["Zn", "4a", 0.0001, 0.2474, 0.5004], ["Mn", "4a", 0.0005, 0.4164, 0.9994], ["Te", "4a", 0.1189, 0.0822, 0.3727], ["Te", "4a", 0.1285, 0.2463, 0.8737], ["Te", "4a", 0.1296, 0.4122, 0.3808]], "relaxed_in": "r²SCAN+rVV10", "starting_structure": "a calculated one from the Alexandria database"}, "ground_state": {"method": "r²SCAN+rVV10", "program": "dft", "energy_above_hull_meV_per_atom": 17, "magnetic_order": "antiferromagnetic"}, "notes_on_the_results": {"notes": ["Those differ slightly, which adds to the error of any difference between the runs, and can by itself fail a check.", "Perturbation theory here doesn't take r²SCAN with spin, so the electronic permittivity is PBEsol+U's, on the same structure. HSE06 gave no electronic permittivity. The response to a field didn't converge with the k-points of our usual mesh, and no finer one was run. So PBEsol stood in for HSE06, with a U of 3.9 eV on Mn. In our tests PBEsol+U's value was 8 to 34% above HSE06's in seven magnets, and 81% in one with a narrow gap, so it doesn't compare well with another crystal's in HSE06.", "Of the 2.37 that the ions add to the mean permittivity, 0.51 comes from the vibration at 177 cm⁻¹ (kinetic energy 60% Zn and 39% Te), 0.25 from that at 173 cm⁻¹ (60% Zn and 39% Te) and 0.22 from that at 175 cm⁻¹ (59% Zn and 40% Te). The polar vibrations' mean frequency, weighted by what each adds and taken over inverse squares, is 181 cm⁻¹. That leaves out those under 166 cm⁻¹, which together add only 0.08.", "The lowest optical vibration's kinetic energy is 64% Te, 24% Zn and 12% Mn, and the highest one's 71% Mn and 27% Te.", "For comparison, the crystal was relaxed again and calculated wholly in PBEsol, with a U of 3.9 eV on Mn, without dispersion forces. Its volume there is 0.6% larger. Its gap on the k-mesh is then 1.60 eV. That gives a mean electronic permittivity of 8.18 and a static one of 10.5, with the lowest vibration at 38 cm⁻¹. That relaxation, and any run in PBEsol with phonons or Berry phases, count in this record's times, but not in its values.", "A separate calculation in HSE06, on the structure that is given, and free to go on to a finer k-mesh, gave a mean electronic permittivity of 6.90.", "The remaining notes are on the crystal's structure and ground state.", "The ground state's band edges weren't searched for again with spin–orbit coupling, so its gap with that may be too wide."]}, "run_times": {"this_property": ["r²SCAN+rVV10 finite-difference Γ-point phonons with their ground state (24 atoms, 24 k-points, spin-polarised): 28 min on 16 vCPUs (AMD EPYC).", "r²SCAN+rVV10 single point with Berry-phase polarisation, 73 runs (24 atoms, 48 k-points, spin-polarised): 49 s to 2.0 min each on 16 vCPUs, summing to 95 min.", "HSE06 single point (24 atoms, 12 k-points, spin-polarised): 71 s on 16 vCPUs (AMD EPYC).", "HSE06 DFPT permittivity and Born charges with their ground state (24 atoms, 12 k-points, spin-polarised): 78 min on 32 vCPUs (AMD EPYC).", "PBEsol+U single point, 3 runs (24 atoms, spin-polarised): from 16 s (18 k-points) to 68 s (75 k-points) on 16 vCPUs (AMD EPYC), summing to 2.2 min.", "PBEsol+U single point with band energies, 4 runs (24 atoms, 75 k-points, spin-polarised): from 44 s (bands at 7 k-points) to 4.0 min (bands at 94 k-points) on 16 vCPUs, summing to 8.6 min.", "PBEsol+U DFPT permittivity and Born charges with their ground state (24 atoms, 12 k-points, spin-polarised): 7.4 min on 16 vCPUs (AMD EPYC).", "PBEsol+U DFPT permittivity and Born charges with their ground state (24 atoms, 24 k-points, 75-point k-mesh for the density and further k-points of its own for the field's response, spin-polarised): 5.3 min on 32 vCPUs (AMD EPYC).", "PBEsol+U relaxation (24 atoms, 18 k-points, spin-polarised, 4 steps): 25 s on 16 vCPUs (AMD EPYC).", "PBEsol+U DFPT Γ-point phonons, permittivity and Born charges with their ground state (24 atoms, 24 k-points, 75-point k-mesh for the density and further k-points of its own for the field's response, spin-polarised): 6.7 min on 32 vCPUs (AMD EPYC).", "Together these used 86 vCPU-hours."]}}